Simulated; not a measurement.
{"reaction": "Hf(OEt)4 + NH3 → Hf(NH2)(OEt)3 + EtOH", "what": "Exchange of OEt in tetraethoxohafnium with NH3, in the gas", "ligands": {"OEt": "ethoxo", "NH2": "amido"}, "about": "Each species is calculated as one uncharged molecule in vacuum, in its lowest form found, whatever its form in a real solid, liquid or vapour. Molecules are chosen to fill series, and some have never been made.", "series": ["Exchange of OEt in M(OEt)4 with NH3, in the gas", "Exchange of X in HfX4 with NH3, in the gas", "Exchange of OEt in Hf(OEt)4 with a co-reactant, in the gas"], "method": {"program": "The DFT code, in Gaussian basis sets, with all electrons and scalar relativity (X2C).", "structures": "Shapes, conformers and spins were searched with the learned potential OrbMol-v2. The lowest few of each spin were then relaxed in PBE0-D3(BJ), which also gave the harmonic vibrations. That used x2c-TZVPPall on C and H, and the energies' basis on other atoms.", "energies": "Single points on those structures, each with a search for lower electronic states, in x2c-TZVPPall (quadruple zeta from K on) with added diffuse functions, and with no counterpoise correction. Open shells are unrestricted, and so is a singlet where that lowers it. Each species has the spin that is lowest in ωB97M-V, which is the main method. ωB97M(2) is a double hybrid.", "CCSD(T)": "On restricted Hartree–Fock orbitals, in x2c-TZVPPall, plus MP2's change on going to x2c-QZVPPall with added diffuse functions. Hf to Hg instead have cc-pwCVTZ-PP and cc-pwCVQZ-PP, with core potentials. The valence is correlated, with any shells just under it, and the rest is frozen. It isn't extrapolated to a complete basis.", "thermal_terms": "An ideal gas at 1 bar, of rigid rotors with PBE0-D3(BJ)'s unscaled harmonic vibrations. The entropy of modes under about 100 cm⁻¹ is damped by Grimme's formula. Only one conformer counts, so entropies and free energies of floppy molecules are rough. All the methods share these terms, and the spin–orbit shift.", "charges_and_bond_orders": "Intrinsic charges and spin populations come from the DFT code's own form of intrinsic atomic orbitals, and bond orders are Wiberg–Mayer indices in similar orbitals.", "spin_orbit_coupling": "Its shift is that of self-consistent two-component PBE0, in a triple-zeta basis with spin–orbit core potentials on heavy atoms. A light degenerate radical has its first-order lowering instead, and a free F, Cl or Br atom has its hydride's shift plus that lowering (an atom's from the DFT code's built-in PBE atom)."}, "check_against_measurements": "This reaction counts as unchecked, as the check had too few cases like it. On 30 measured exchange enthalpies (nearly all the mean, per ligand, of replacing all of a centre's halides, methyls or hydrides with HF or water), ωB97M-V is off by a mean of 5 kJ/mol (11%), and passes the marks that were set beforehand.", "check_of_the_search": "Of 139 random reactions that were searched again, with 2.5 times the effort and other random starts, 0 of 263 species and 2 of 32 saddles came out over 4 kJ/mol lower. The largest fall in a barrier was 41 kJ/mol (13%). The reaction enthalpies moved by a mean of 0.1 kJ/mol (0.04%). That leaves out 1 whose repeat hadn't ended.", "products_less_reactants": {"enthalpy_at_298_K_kJ_per_mol": {"ωB97M-V": 71.9, "PBE0-D3(BJ)": 71.2, "r²SCAN-D4": 73.8, "ωB97M(2)": 74.4, "CCSD(T)": 79.2}, "agreement": "The 5 values agree on its sign. They span 8 kJ/mol, or 11% of ωB97M-V's.", "its_parts_kJ_per_mol": {"ωB97M-V electronic energy": 74.4, "spin–orbit shift": -0.2, "PBE0-D3(BJ) zero-point energy": 0.8, "heating to 298 K": -3.1}, "PBE0-D3(BJ)_entropy_at_298_K_J_per_mol_K": 15, "ωB97M-V_Gibbs_energy_at_1_bar_kJ_per_mol": {"298 K": 67, "500 K": 61, "700 K": 54}, "D3(BJ)_dispersion's_part_of_PBE0's_value_kJ_per_mol": 2.6}, "barrier": {"path": "One step, in the reactant's spin, in which one molecule of the co-reactant binds to the centre, and passes a hydrogen to the leaving ligand's donor atom. No other mechanism was searched, and one may be faster. Any complex of the two reactants isn't calculated here. Where a Lewis acid meets a base such as NH3 or H2O, the barrier from their complex can be higher by 100 kJ/mol or more.", "search": "It's the lowest found in 48 tries with the learned potential OrbMol-v2, refined in PBE0-D3(BJ). Only the potential's own saddle, which lies close by, was followed downhill to both sides.", "check_against_measurements": "This kind of step is unchecked, as the check had no such case. A check on 9 measured activation energies (of β-hydride elimination from alkyls of B, Al and Ga, and of the decay of SiH4, Si2H6 and GeH4) missed its marks, as only 5 gave a saddle in PBE0. With ωB97M-V added for such saddles, 9 of the same cases give one, and ωB97M-V is off by a mean of 10 kJ/mol (6.3%), and most on Si2H6, whose saddle lies under its products. Its changes between like molecules are 83% off, and too few are clear for a verdict.", "notes": ["In enthalpy the saddle lies below the separate products, so parting those takes more than this barrier."], "from_the_separate_reactants_to_the_saddle_without_tunnelling": {"enthalpy_at_298_K_kJ_per_mol": {"ωB97M-V": 35.8, "PBE0-D3(BJ)": 34.4, "r²SCAN-D4": 32.6, "ωB97M(2)": 37.9, "CCSD(T)": 40.5}, "agreement": "The 5 values agree on its sign. They span 8 kJ/mol, or 22% of ωB97M-V's.", "its_parts_kJ_per_mol": {"ωB97M-V electronic energy": 39.9, "spin–orbit shift": 0.0, "PBE0-D3(BJ) zero-point energy": 2.4, "heating to 298 K": -6.5}, "PBE0-D3(BJ)_entropy_at_298_K_J_per_mol_K": -185, "ωB97M-V_Gibbs_energy_at_1_bar_kJ_per_mol": {"298 K": 91, "500 K": 127, "700 K": 163}, "D3(BJ)_dispersion's_part_of_PBE0's_value_kJ_per_mol": -18.0}, "saddle_in_PBE0-D3(BJ)": {"imaginary_wavenumber_cm⁻¹": 128, "breaking": [{"bond": "N–H", "length_Å": 1.553, "order": 0.26}, {"bond": "Hf–O", "length_Å": 2.258, "order": 0.36}], "forming": [{"bond": "O–H", "length_Å": 1.049, "order": 0.56}, {"bond": "Hf–N", "length_Å": 2.209, "order": 0.58}], "moving_hydrogen's_intrinsic_charge_e": 0.36, "centre's_intrinsic_charge_e": 1.57, "atoms_Å": "Hf 0.000 0.000 0.000; C -1.349 0.721 -3.837; C -1.905 1.102 -2.480; O -1.044 0.750 -1.457; H -2.040 1.008 -4.634; H -0.394 1.220 -4.011; H -1.185 -0.357 -3.896; H -2.088 2.185 -2.449; H -2.883 0.617 -2.340; C 1.262 -2.524 -2.866; C 1.800 -1.202 -2.360; O 1.303 -0.900 -1.097; H 0.173 -2.486 -2.948; H 1.526 -3.332 -2.181; H 1.671 -2.758 -3.851; H 1.538 -0.403 -3.066; H 2.896 -1.243 -2.313; C 3.000 2.340 0.504; C 1.624 2.586 1.084; O 0.784 1.490 0.906; H 3.465 1.472 0.975; H 2.936 2.149 -0.569; H 3.645 3.207 0.662; H 1.172 3.469 0.616; H 1.703 2.797 2.157; C -3.186 -1.974 -0.686; C -3.277 -0.838 0.308; O -2.021 -0.508 0.868; H -2.522 -1.710 -1.512; H -2.805 -2.880 -0.211; H -4.171 -2.198 -1.101; H -3.655 0.066 -0.173; H -3.965 -1.091 1.121; N 0.034 -1.574 1.549; H -1.474 -1.262 1.351; H 0.463 -2.458 1.310; H 0.350 -1.342 2.483"}}, "rates": {"method": "Transition-state theory for this one path, with no tunnelling or recrossing, for a free precursor molecule in 100 Pa of the co-reactant. It's capped where the step or its reverse would outrun the collisions of hard spheres 5 Å across. Where the two bind by over about 90 kJ/mol, most of the precursor can be held as their complex, and reacts more slowly than this. It's the forward rate alone, in the high-pressure limit, so a small molecule at a reactor's pressure can be far slower, and a surface far faster. The rates aren't checked against measurements, and an error of 10 kJ/mol changes one 8-fold at 300 °C. The methods share their entropies, whose error can be tenfold too, and isn't in the spread.", "200 °C": {"log10_of_the_rate_per_s": {"ωB97M-V": -3.5, "PBE0-D3(BJ)": -3.4, "r²SCAN-D4": -3.2, "ωB97M(2)": -3.8, "CCSD(T)": -4.0}, "spread_across_methods_in_powers_of_ten": 0.9, "in_ωB97M-V": {"set_by": "the saddle", "ΔH_kJ_per_mol": 36, "log10_of_the_prefactor_of_exp(−ΔH/RT)_per_s": 0.5}}, "300 °C": {"log10_of_the_rate_per_s": {"ωB97M-V": -2.7, "PBE0-D3(BJ)": -2.6, "r²SCAN-D4": -2.4, "ωB97M(2)": -2.9, "CCSD(T)": -3.1}, "spread_across_methods_in_powers_of_ten": 0.7, "in_ωB97M-V": {"set_by": "the saddle", "ΔH_kJ_per_mol": 37, "log10_of_the_prefactor_of_exp(−ΔH/RT)_per_s": 0.7}}, "400 °C": {"log10_of_the_rate_per_s": {"ωB97M-V": -2.1, "PBE0-D3(BJ)": -2.0, "r²SCAN-D4": -1.9, "ωB97M(2)": -2.3, "CCSD(T)": -2.5}, "spread_across_methods_in_powers_of_ten": 0.6, "in_ωB97M-V": {"set_by": "the saddle", "ΔH_kJ_per_mol": 38, "log10_of_the_prefactor_of_exp(−ΔH/RT)_per_s": 0.8}}}, "species": [{"species": "Hf(OEt)4", "name": "tetraethoxohafnium", "formula": "C8H20HfO4", "spin": "singlet", "starts_relaxed": {"by the learned potential": 48, "by DFT, until clearly higher": 2}, "in_PBE0-D3(BJ)": {"bonds_to_the_centre": [{"ligand": "OEt", "count": 4, "distances_Å": {"Hf–O": 1.918}, "bond_order": 0.96, "relaxed_force_constant_N_per_m": 390, "ligand's_intrinsic_charge_e": -0.39}], "angles_degrees": {"O–Hf–O": [109, 110]}, "centre's_charge_e": {"intrinsic": 1.56, "Bader": 2.69}, "dipole_moment_D": 0.65, "highest_filled_level_eV": -7.37, "orbital_gap_eV": 7.11, "zero_point_energy_kJ_per_mol": 733.5, "entropy_at_298_K_J_per_mol_K": 653, "strongest_harmonic_infrared_bands_[cm⁻¹,km/mol]": [[521, 207], [1215, 2124], [3004, 382], [3033, 121], [3126, 269]], "atoms_Å": "Hf 0.000 0.000 0.000; C -1.592 0.809 -3.578; C -1.672 1.643 -2.317; O -0.998 1.045 -1.262; H -2.123 1.297 -4.398; H -0.552 0.665 -3.876; H -2.039 -0.174 -3.415; H -1.247 2.638 -2.501; H -2.722 1.793 -2.036; C 1.646 -3.478 -1.186; C 2.029 -2.066 -1.576; O 1.221 -1.126 -0.950; H 0.610 -3.685 -1.463; H 1.745 -3.617 -0.108; H 2.289 -4.204 -1.688; H 1.947 -1.945 -2.663; H 3.076 -1.877 -1.311; C 3.226 1.381 1.994; C 1.811 1.920 1.984; O 0.979 1.159 1.174; H 3.242 0.357 2.372; H 3.642 1.380 0.985; H 3.867 1.994 2.631; H 1.811 2.958 1.629; H 1.410 1.932 3.005; C -2.033 -3.347 0.915; C -2.047 -2.011 1.628; O -1.197 -1.097 1.020; H -2.358 -3.231 -0.121; H -1.026 -3.769 0.912; H -2.702 -4.054 1.409; H -3.066 -1.606 1.639; H -1.745 -2.145 2.674"}}, {"species": "NH3", "name": "ammonia", "formula": "H3N", "smiles": "N", "spin": "singlet"}, {"species": "Hf(NH2)(OEt)3", "name": "amidotriethoxohafnium", "formula": "C6H17HfNO3", "spin": "singlet", "starts_relaxed": {"by the learned potential": 48, "by DFT, until clearly higher": 3}, "in_PBE0-D3(BJ)": {"bonds_to_the_centre": [{"ligand": "NH2", "count": 1, "distances_Å": {"Hf–N": 2.038}, "bond_order": 0.99, "relaxed_force_constant_N_per_m": 309, "ligand's_intrinsic_charge_e": -0.39}, {"ligand": "OEt", "count": 3, "distances_Å": {"Hf–O": 1.922}, "bond_order": 0.96, "relaxed_force_constant_N_per_m": 374, "ligand's_intrinsic_charge_e": -0.39}], "angles_degrees": {"N–Hf–O": [107, 111], "O–Hf–O": [109, 114]}, "centre's_charge_e": {"intrinsic": 1.54, "Bader": 2.64}, "dipole_moment_D": 0.5, "highest_filled_level_eV": -6.75, "orbital_gap_eV": 6.45, "zero_point_energy_kJ_per_mol": 614.5, "entropy_at_298_K_J_per_mol_K": 590, "strongest_harmonic_infrared_bands_[cm⁻¹,km/mol]": [[394, 205], [1210, 1375], [1258, 154], [3005, 276], [3126, 198]], "atoms_Å": "Hf 0.000 0.000 0.000; N -0.363 -0.614 1.909; H -1.020 -1.328 2.184; H 0.081 -0.253 2.741; C 2.303 -3.184 -0.239; C 2.414 -1.942 -1.096; O 1.415 -1.021 -0.805; H 3.104 -3.888 -0.476; H 2.369 -2.927 0.820; H 1.346 -3.683 -0.408; H 2.353 -2.214 -2.157; H 3.394 -1.472 -0.944; C -2.689 0.920 -2.769; C -2.651 -0.329 -1.915; O -1.611 -0.288 -0.992; H -2.816 1.807 -2.146; H -3.518 0.875 -3.478; H -1.761 1.027 -3.333; H -2.536 -1.214 -2.552; H -3.600 -0.441 -1.376; C -0.198 3.857 -0.980; C 0.833 3.179 -0.104; O 0.538 1.835 0.093; H -0.237 3.385 -1.964; H -1.190 3.787 -0.528; H 0.045 4.913 -1.115; H 1.827 3.270 -0.558; H 0.879 3.680 0.871"}}, {"species": "EtOH", "name": "ethanol", "formula": "C2H6O", "smiles": "CCO", "spin": "singlet"}], "run_times": ["search over shapes, conformers and spins, with the learned potential OrbMol-v2, 4 runs (4 to 33 atoms): 11 to 342 s each on 4 vCPUs (AMD EPYC).", "PBE0-D3(BJ) relaxations and vibrations, in the DFT code, 2 runs (28 to 33 atoms): 409 to 467 s each on 16 vCPUs (AMD EPYC).", "single points in four functionals, with PBE0's charges and bond orders, in the DFT code, 3 runs (28 to 37 atoms): 120 to 172 s each on 16 vCPUs (AMD EPYC).", "PBE0-D3(BJ) relaxations and vibrations, in the DFT code, 2 runs (4 to 9 atoms): 7 to 13 s each on 4 vCPUs (AMD EPYC).", "single points in four functionals, with PBE0's charges and bond orders, in the DFT code, 2 runs (4 to 9 atoms): 15 to 28 s each on 4 vCPUs (AMD EPYC).", "PBE0 single points without and with spin–orbit coupling, in the DFT code, 2 runs (33 to 37 atoms): 14 to 19 s each on 16 vCPUs (AMD EPYC).", "CCSD(T) in a triple-zeta basis, and MP2 in a quadruple-zeta one, in the DFT code, 3 runs (28 to 37 atoms): 37 to 85 s each on one H200.", "PBE0 single points without and with spin–orbit coupling, in the DFT code, 2 runs (4 to 9 atoms): 3 to 4 s each on 4 vCPUs (AMD EPYC).", "CCSD(T) in a triple-zeta basis, and MP2 in a quadruple-zeta one, in the DFT code (4 atoms): 3 s on 4 vCPUs (AMD EPYC).", "PBE0 single points without and with spin–orbit coupling, in the DFT code (28 atoms): 16 s on 8 vCPUs (AMD EPYC).", "CCSD(T) in a triple-zeta basis, and MP2 in a quadruple-zeta one, in the DFT code (9 atoms): 7 s on 8 vCPUs (AMD EPYC).", "search for the saddle point, with the learned potential OrbMol-v2 (37 atoms): 1,760 s on 4 vCPUs (AMD EPYC).", "PBE0-D3(BJ) saddle search and vibrations, in the DFT code (37 atoms): 613 s on 16 vCPUs (AMD EPYC)."]}